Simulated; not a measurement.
{"material": "amorphous SiO₂/largely crystalline HfO₂ with an oxide layer of 75% La and 25% Rb", "family": "dipole layers between amorphous silica and largely crystalline hafnia", "design": {"dopant": "Rb", "codopant": "La", "share": 75}, "added_cations_1e14_per_cm2": {"La": 5.44, "Rb": 1.81}, "method": "Learned potentials made this structure. NEP89 quenched the two films, and PET-MAD relaxed them, and then, with every mass set to 25 u, melted the middle of the stack at 5000 K, held it at 3200 K for 4.5 ps, cooled it to 1400 K in 9 ps and then to 100 K, and relaxed it. r²SCAN at 500 eV (PAW, Γ point, dipole correction) then relaxed it for up to 12 steps, towards 0.12 eV/Å. Atoms tagged 0 stayed where the potentials put them, and those tagged 2 moved as one body. The undoped stacks' and crystalline oxides' values were calculated beforehand in the DFT code, with the same PAW files. A threshold shift is the vacuum step of a blank, which is the same stack with a layer of HfO₂, less this stack's.", "check_against_measurements": "This method missed its check: for six elements, differences between mean shifts were 0.32 V off, where 0.25 was allowed and predicting no change gives 0.44. That supports a large change's direction, and not its size. The other quantities are unchecked. No measured shift was compared for Rb.", "limits": "There is no silicon channel, gate metal or fixed charge, and the layer was put at the interface by hand. The potentials have no explicit long-range electrostatics. PET-MAD's energies favour large dipoles more than r²SCAN's do, so it probably exaggerates differences between layers. The slab's free faces can set its gap. The melt's height is fixed by an assumed volume for each oxide, which the added thickness mostly repeats.", "note": "This is one small glass. Its step scatters from glass to glass by 0.6 to 1.2 V, depending on the layer, so only the mean of many is a prediction. A state's shares are as the DFT code divides it among the atoms, and another division would give other shares.", "zero_of_the_shifts": "The blank only adds HfO₂ to HfO₂, which should shift nothing, yet its vacuum step lies 0.26 ± 0.05 V from that of the stack with no layer, for an unknown cause. So the zero of these shifts is unsure by about that much, and those from the blank were mostly more negative than the measured ones.", "threshold_shift_of_all_cells_V": {"mean": -1.153, "standard_error": 0.085, "cells": 126, "mean_from_the_stack_with_no_layer": -0.885}, "r2SCAN": {"vacuum_step_hafnia_less_silica_eV": 0.318, "slab_gap_eV": 3.679, "highest_filled_state_shares": {"Si": 0.0, "O": 0.94, "Hf": 0.03, "La": 0.03, "Rb": 0.0}, "lowest_empty_state_shares": {"Si": 0.29, "O": 0.68, "Hf": 0.0, "La": 0.02, "Rb": 0.02}, "threshold_shift_V": -1.846, "largest_force_left_eV_per_angstrom": 0.076, "dopants": {"La": {"effective_coordination_number": 5.01, "oxygen_bond_angstrom": 2.39, "share_of_its_oxygens_on_Si": 0.48, "share_of_its_oxygens_on_Hf": 0.63}, "Rb": {"effective_coordination_number": 6.21, "oxygen_bond_angstrom": 3.065, "share_of_its_oxygens_on_Si": 0.92, "share_of_its_oxygens_on_Hf": 0.15}}, "Si_O_Si_bridges": 40, "oxygens_on_one_Si": 16, "O_O_bonds": 0}, "structure_from_the_learned_potentials": {"cell_angstrom": [10.5, 10.5, 30.0], "elements": "Si O O O O O O O O O Si O Si O O Si Si Si O O O O Si O O O O O Si O O Si O O O Si Si O O O O O O O O Si O Si O O Si Si Si O Si Si Si Si O O Si O O Si O O O Si O O Si O O O Hf Hf Hf O O Hf Hf O O O O Hf O O O Hf O O Hf O O O Hf O O Hf Hf Hf O Hf O O O O Hf O Hf O O O Hf Hf O O O O Hf O Hf O Hf O O O O Hf O O O O O O O Hf O O O O Hf Hf La O O La O La O O O La O Rb La O O Rb La O", "tags": "101111111000101100001001001001001111110001001000101111111000110011000111211211111111222211121212121221211221222221112122212122121222112111211222111111111111111111", "positions_angstrom": [[6.3, 3.804, 12.712], [1.604, 3.578, 8.856], [9.243, 1.322, 10.009], [2.452, 10.296, 16.814], [2.7, 1.824, 10.367], [7.932, 9.657, 10.134], [9.235, 1.31, 12.701], [4.68, 4.179, 12.618], [5.6, 6.587, 14.052], [5.848, 6.997, 9.219], [1.526, 3.075, 7.323], [8.261, 9.441, 5.592], [5.961, 2.421, 15.317], [1.726, 1.472, 7.258], [9.431, 8.601, 12.07], [10.129, 1.444, 11.39], [8.939, 3.014, 6.238], [4.393, 4.19, 7.265], [9.164, 0.213, 7.715], [5.529, 4.785, 6.207], [3.541, 0.575, 12.454], [5.599, 0.946, 6.42], [9.341, 0.075, 6.097], [0.888, 0.386, 11.542], [7.541, 5.536, 7.776], [2.897, 3.779, 6.659], [6.655, 2.448, 11.966], [0.413, 10.182, 5.835], [8.28, 0.438, 9.035], [2.717, 5.839, 13.23], [4.138, 5.215, 8.498], [7.196, 8.347, 6.224], [2.489, 4.376, 11.115], [6.955, 7.897, 12.031], [0.507, 1.726, 16.129], [1.608, 0.68, 15.681], [3.03, 9.253, 8.876], [3.338, 9.15, 19.981], [1.435, 9.415, 8.075], [3.192, 10.084, 6.187], [8.231, 4.339, 5.535], [1.226, 9.916, 14.678], [5.116, 2.912, 7.961], [6.744, 0.899, 8.75], [8.403, 7.039, 9.979], [7.1, 5.345, 6.217], [7.702, 2.66, 7.262], [7.386, 6.855, 8.72], [2.82, 9.647, 10.415], [7.171, 6.848, 5.536], [1.783, 3.159, 10.388], [4.346, 6.52, 9.394], [3.865, 0.536, 14.049], [6.625, 3.53, 14.321], [2.477, 0.494, 11.256], [8.247, 8.297, 11.056], [6.951, 6.632, 13.179], [1.708, 10.411, 6.819], [7.702, 8.119, 7.754], [9.097, 1.572, 5.446], [8.148, 5.358, 18.103], [9.408, 5.624, 17.135], [4.488, 10.1, 8.416], [6.295, 1.896, 7.559], [3.31, 7.662, 8.841], [2.786, 1.474, 14.807], [5.653, 8.899, 6.242], [4.717, 10.113, 6.807], [10.487, 3.394, 6.749], [0.395, 2.891, 11.198], [3.539, 5.197, 12.037], [4.102, 6.3, 10.969], [4.633, 5.98, 24.553], [0.544, 7.732, 18.831], [7.642, 10.394, 17.053], [6.071, 9.484, 23.027], [0.969, 6.048, 17.518], [9.597, 9.611, 16.81], [2.744, 6.482, 18.678], [5.058, 9.773, 19.1], [10.023, 9.437, 18.817], [7.054, 1.764, 16.305], [3.999, 7.2, 16.255], [6.285, 5.919, 20.856], [2.191, 5.982, 24.502], [0.821, 2.483, 23.022], [9.883, 9.482, 24.553], [4.957, 0.733, 22.736], [6.63, 5.695, 17.612], [2.696, 8.636, 15.781], [3.5, 6.159, 21.015], [10.206, 7.733, 22.739], [1.996, 7.62, 20.37], [4.958, 7.731, 22.74], [1.01, 9.411, 20.937], [10.207, 4.233, 22.737], [7.877, 0.751, 20.446], [2.191, 2.483, 24.495], [5.67, 9.647, 17.142], [8.737, 4.231, 24.13], [6.074, 2.482, 23.032], [8.046, 4.004, 20.615], [9.883, 5.982, 24.553], [7.408, 7.817, 20.207], [0.925, 0.462, 18.91], [4.957, 4.231, 22.739], [2.232, 0.73, 22.54], [1.746, 4.796, 16.222], [0.822, 5.983, 23.027], [2.191, 9.486, 24.5], [3.485, 4.23, 24.128], [7.442, 2.485, 24.509], [7.485, 4.228, 22.546], [4.001, 4.117, 19.384], [2.2, 4.426, 20.397], [4.681, 6.036, 19.517], [7.484, 0.738, 22.546], [8.019, 3.752, 18.541], [7.484, 7.732, 22.545], [4.632, 9.481, 24.551], [3.485, 0.73, 24.125], [6.551, 0.689, 18.896], [6.071, 5.981, 23.029], [8.868, 0.756, 18.586], [3.486, 7.731, 24.129], [7.442, 9.486, 24.5], [7.951, 8.574, 18.368], [2.235, 4.234, 22.541], [8.823, 9.418, 20.543], [8.736, 7.732, 24.129], [9.885, 2.481, 24.55], [10.206, 0.732, 22.735], [8.472, 5.967, 19.632], [9.158, 2.416, 20.662], [4.632, 2.48, 24.554], [6.545, 2.628, 20.78], [6.261, 9.559, 20.843], [2.263, 0.527, 20.35], [7.442, 5.983, 24.502], [7.607, 9.748, 15.028], [1.576, 2.491, 20.749], [2.234, 7.732, 22.545], [0.822, 9.482, 23.025], [8.737, 0.732, 24.13], [3.674, 5.086, 15.23], [3.95, 1.045, 19.342], [8.146, 6.866, 14.251], [9.744, 8.618, 14.701], [0.903, 4.438, 18.858], [6.271, 7.583, 16.122], [5.341, 1.262, 14.275], [1.084, 7.46, 15.93], [4.82, 3.13, 16.185], [7.214, 0.373, 12.817], [0.929, 5.947, 20.983], [1.111, 7.266, 11.145], [5.472, 2.663, 18.442], [5.615, 7.77, 19.103], [4.002, 9.496, 14.461], [9.958, 3.992, 14.448], [10.424, 2.465, 18.251], [7.111, 5.185, 12.36]]}, "structure_after_r2SCAN": {"cell_angstrom": [10.5, 10.5, 30.0], "elements": "Si O O O O O O O O O Si O Si O O Si Si Si O O O O Si O O O O O Si O O Si O O O Si Si O O O O O O O O Si O Si O O Si Si Si O Si Si Si Si O O Si O O Si O O O Si O O Si O O O Hf Hf Hf O O Hf Hf O O O O Hf O O O Hf O O Hf O O O Hf O O Hf Hf Hf O Hf O O O O Hf O Hf O O O Hf Hf O O O O Hf O Hf O Hf O O O O Hf O O O O O O O Hf O O O O Hf Hf La O O La O La O O O La O Rb La O O Rb La O", "tags": "101111111000101100001001001001001111110001001000101111111000110011000111211211111111222211121212121221211221222221112122212122121222112111211222111111111111111111", "positions_angstrom": [[6.182, 4.133, 12.631], [1.604, 3.578, 8.856], [9.209, 1.396, 9.956], [2.148, 10.813, 16.812], [2.577, 1.723, 10.232], [7.991, 9.675, 10.065], [9.071, 1.236, 12.62], [4.56, 4.431, 12.672], [5.242, 7.008, 13.829], [5.848, 6.997, 9.219], [1.526, 3.075, 7.323], [8.261, 9.441, 5.592], [5.685, 2.869, 15.191], [1.726, 1.472, 7.258], [9.43, 8.516, 12.031], [10.044, 1.43, 11.373], [8.939, 3.014, 6.238], [4.393, 4.19, 7.265], [9.164, 0.213, 7.715], [5.529, 4.785, 6.207], [3.375, 0.728, 12.433], [5.599, 0.946, 6.42], [9.341, 0.075, 6.097], [0.773, 0.33, 11.487], [7.541, 5.536, 7.776], [2.897, 3.779, 6.659], [6.544, 2.829, 11.796], [0.413, 10.182, 5.835], [8.28, 0.438, 9.035], [2.393, 5.969, 13.015], [4.138, 5.215, 8.498], [7.196, 8.347, 6.224], [2.524, 4.281, 11.072], [6.826, 8.182, 11.914], [0.244, 2.262, 16.021], [1.329, 1.179, 15.641], [3.03, 9.259, 8.878], [2.776, 9.753, 19.839], [1.435, 9.415, 8.075], [3.192, 10.084, 6.187], [8.231, 4.339, 5.535], [0.942, 10.392, 14.679], [5.116, 2.912, 7.961], [6.744, 0.899, 8.75], [8.369, 7.054, 9.991], [7.1, 5.345, 6.217], [7.702, 2.66, 7.262], [7.386, 6.855, 8.72], [2.802, 9.609, 10.428], [7.171, 6.848, 5.536], [1.744, 3.104, 10.378], [4.33, 6.552, 9.349], [3.609, 0.884, 14.046], [6.582, 3.79, 14.195], [2.361, 0.464, 11.219], [8.217, 8.359, 11.039], [6.678, 6.994, 13.119], [1.708, 10.411, 6.819], [7.702, 8.119, 7.754], [9.097, 1.572, 5.446], [7.595, 5.924, 17.972], [8.853, 6.193, 16.998], [4.488, 10.1, 8.416], [6.295, 1.896, 7.559], [3.33, 7.685, 8.726], [2.533, 1.886, 14.716], [5.653, 8.899, 6.242], [4.717, 10.113, 6.807], [10.487, 3.394, 6.749], [0.368, 2.856, 11.217], [3.384, 5.303, 11.978], [3.958, 6.38, 10.893], [4.018, 6.566, 24.365], [-0.042, 8.278, 18.668], [7.174, 10.869, 16.947], [5.456, 10.069, 22.838], [0.4, 6.6, 17.383], [9.129, 10.139, 16.693], [2.191, 7.186, 18.434], [4.49, 10.364, 18.912], [9.509, 10.015, 18.767], [6.678, 2.256, 16.279], [3.577, 7.58, 16.131], [5.683, 6.506, 20.663], [1.576, 6.568, 24.313], [0.206, 3.068, 22.833], [9.268, 10.068, 24.364], [4.342, 1.319, 22.547], [6.073, 6.267, 17.5], [2.301, 9.096, 15.832], [2.925, 6.727, 20.774], [9.591, 8.318, 22.55], [1.432, 8.204, 20.181], [4.343, 8.317, 22.551], [0.398, 9.991, 20.717], [9.592, 4.819, 22.549], [7.295, 1.326, 20.29], [1.576, 3.068, 24.306], [5.181, 10.163, 16.967], [8.122, 4.816, 23.942], [5.459, 3.068, 22.843], [7.499, 4.577, 20.461], [9.268, 6.567, 24.364], [6.822, 8.395, 20.056], [0.423, 1.035, 18.713], [4.342, 4.816, 22.55], [1.618, 1.315, 22.351], [1.167, 5.302, 16.094], [0.207, 6.569, 22.838], [1.576, 10.071, 24.311], [2.87, 4.815, 23.939], [6.827, 3.07, 24.32], [6.87, 4.813, 22.358], [3.4, 4.738, 19.068], [1.657, 4.996, 20.224], [4.127, 6.638, 19.273], [6.87, 1.323, 22.358], [7.484, 4.313, 18.385], [6.869, 8.317, 22.357], [4.017, 10.067, 24.362], [2.87, 1.316, 23.936], [6.012, 1.234, 18.718], [5.456, 6.566, 22.84], [8.352, 1.291, 18.469], [2.871, 8.316, 23.94], [6.827, 10.071, 24.311], [7.44, 9.127, 18.239], [1.62, 4.819, 22.352], [8.234, 9.997, 20.435], [8.121, 8.317, 23.94], [9.27, 3.066, 24.362], [9.591, 1.317, 22.546], [7.913, 6.534, 19.494], [8.597, 2.988, 20.512], [4.017, 3.065, 24.365], [5.979, 3.209, 20.588], [5.664, 10.155, 20.669], [1.726, 1.112, 20.174], [6.827, 6.569, 24.313], [7.17, 10.246, 14.837], [1.023, 3.067, 20.542], [1.619, 8.317, 22.356], [0.207, 10.068, 22.837], [8.122, 1.317, 23.941], [3.133, 5.505, 15.166], [3.418, 1.655, 19.196], [7.773, 7.314, 14.264], [9.4, 9.147, 14.586], [0.369, 5.01, 18.699], [5.802, 8.111, 15.903], [5.06, 1.677, 14.184], [0.657, 7.964, 15.788], [4.524, 3.684, 15.927], [6.857, 0.711, 12.699], [0.37, 6.524, 20.794], [0.895, 7.143, 10.848], [4.957, 3.242, 18.288], [5.058, 8.378, 18.944], [3.705, 9.87, 14.554], [9.526, 4.54, 14.364], [9.907, 3.011, 18.087], [6.946, 5.547, 12.327]]}, "run_times": ["melt and quench of 2 cells with the learned potential PET-MAD, 64 runs (162 atoms): 1,971 to 5,144 s each on 4 vCPUs (AMD EPYC, Intel Xeon).", "r²SCAN relaxation, 126 runs (162 atoms): 99 to 1,410 s each on 16 vCPUs (AMD EPYC, Intel Xeon).", "HSE06 single point, 4 runs (162 atoms): 381 to 1,614 s each on 16 vCPUs (AMD EPYC, Intel Xeon)."]}